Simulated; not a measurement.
{"film": "ZrSi2", "face": "ZrSi₂(021)", "precursor": "Zr(N(CH3)2)3Cp", "co_reactants": ["SiH4"], "abbreviations": {"CpH": "cyclopentadiene, C5H6", "Cp": "cyclopentadienyl, C5H5"}, "about": "A calculated cycle of thermal atomic layer deposition (ALD), in growth on one face of the film itself, so it says nothing of nucleation on another material. Its values are calculated, and use a measurement only where they say so. The precursor and the process may never have been tried, and volatility wasn't calculated. * marks an adsorbed species, (g) a gas and (s) a solid. Formulas show which atoms are joined, and no multiple bonds.", "caveat": "In rev-vdW-DF2's tests of this slab with Cl, CO and an adatom, a finer k-mesh than the energies' moved an energy of adsorption by up to 0.02 eV (1.3%), a wider cell (where the site was the same) by 0.03 eV (2.3%), and more held layers by 0.10 eV (7.1%), where the percentages are of those energies' mean size. By rev-vdW-DF2's static energies this ending would take up more Si even at the film's Si-poor limit, so a lone fragment here binds to a face that would probably be partly covered.", "series": ["Thermal ALD on ZrSi₂(021) with SiH4, in which the metal's precursor changes", "Thermal ALD on ZrSi₂(021) from Zr(N(CH3)2)3Cp, in which the co-reactant changes", "Thermal ALD from Zr(N(CH3)2)3Cp and SiH4, in which the film or its face changes"], "conditions": "Zr(N(CH3)2)3Cp at 10 Pa for 2 s, then SiH4 at 100 Pa for 10 s, each followed by 5 s in vacuum.", "method": {"slab": "The slab was cut from the crystal at rev-vdW-DF2's lattice (a = 3.698, b = 14.789, c = 3.674 Å), and is 8.9 Å thick, with its lowest 56% of atoms held and Si outermost. In rev-vdW-DF2 it had the lowest surface energy, by only 2.8%, of 36 endings of 9 low-index faces that aren't polar, each in its smallest cell, at chemical potentials midway between those of the film's equilibria with its two neighbouring solids.", "dft": "Plane-wave PAW DFT in our DFT code. Each adsorbed fragment and each step was calculated alone on a slab about 11 to 14 Å wide. Learned potentials proposed poses and paths, and rev-vdW-DF2 gave the structures and the adsorbates' harmonic vibrations. r²SCAN+rVV10, optB88-vdW and RPBE are single points on those. optB88-vdW is close kin to rev-vdW-DF2, so their agreement shows little. RPBE has no dispersion, and can leave a molecule unbound on those structures, which acts as a false barrier to its landing, so its kinetics means little for bulky precursors.", "network": "The steps were listed by rule: the loss of each ligand, the scissions of small fragments, chosen transfers of H and of ligands, and the ways to volatile products. A step outside that list may be faster. A metal complex or silane that any of our cycles doses is taken only in the pose in which it lands, even where a step makes it on the face. Some have a form that is lower by 0.2 to about 2 eV, so such a step can be far too slow. A larger ligand breaks down only by the one or two routes that a rough search with the learned potential PET-MAD found easiest, and takes H in one order. That choice matters: for one Ru precursor, adding other cycles' carbon fragments cut the growth 7 to 600 times, and the precursor's own deposition thousands of times.", "rates": "Harmonic transition-state theory, on the adsorbates' own modes less a saddle's lowest, with those under 50 cm⁻¹ raised to that, and ideal gases with their full entropy. There's no tunnelling, and equivalent paths count once. Diffusion and a molecule's landing in its adsorbed state are assumed to have no barrier. An atom joins or leaves a solid, with no barrier, as a bare adatom. On a flat face a lone one usually lies well above the solid, so the last ligand may leave more easily at a real step or island. A metal atom can also do so with one of the face's O, as at a kink, and in a further run with one halogen. Either can give etching, which may or may not be real. Where DFT's layers of a compound film's own elements, or of Al or Zn, gather into islands, atoms also pass straight between those and the solids, which can speed etching as well as growth, though a step's values are a lone adatom's. Other atoms first have to leave theirs.", "simulation": "Our own mean-field rate equations, with 15 sites a nm² and nothing fitted to measurements, ran from the clean face for up to 100 cycles. Residues can go on building up for thousands, so even a growth that isn't marked as still changing may later fall, or stop. By-products never return, one with a metal, Si or B but no C or H leaves no faster than its vapour pressure in that functional allows (where it isn't also a reactant, and the calculated solids and 100 Pa of O2 can make it up; RPBE's is often many powers of ten above the others', and can give false etching), and the face keeps its structure. In a cycle, residues stay on top and block the face, and a solid that their chemical potentials favour is only noted. The precursor was also run by itself, on the steps that all its cycles on this face share, and once more with its metal's carbides, nitrides, oxides and phosphides free to grow and one atomic layer of the film within reach. Any carbon of its own can also become graphite, with no barrier, in a third such run, and in no other. In those three its own O, and its N except on a nitride, are crowded as its other fragments are. No other solid has a surface of its own, so the model can miss the growth of an oxide that ends a real window. The cycles ended sooner only where they repeated exactly, or were very slow to integrate. Any others are marked as still changing if their deposit varied by over 5% plus 0.005 atoms a nm² in the last 30, unless they swing. A swing's mean can depend on the time steps. The metal and each calculated compound of the film's two elements can grow, with no barrier to nucleation or to mixing, though a bare metal atom reaches a compound only through its pure solid, and one atomic layer of the earlier film can react in each cycle, or in the whole of a reactant's run by itself. Many windows rest on that depth. Si or B that nothing takes up stays adsorbed, so its dose limits itself by assumption. Bare foreign adatoms that are under 1e-20 a site name no solid, unless the face also holds islands of them, or bare carbon chains.", "crowding": "A fragment's binding weakens as in DFT's layers of it, or of one with the same two or more atoms other than H, and steeply beyond the densest, which a small cell can make too sharp for a large ligand. Any other, and NH3, is raised by the layer's spreading pressure times its van der Waals footprint, and if it's volatile by at most its binding. Any attraction in DFT's layers is left out, unless single atoms gather into islands. A gas with a calculated vapour pressure counts as volatile above 1e-4 Pa, a sharp switch that can itself start or stop the growth. Only this cycle's own layers lend their curves, so another cycle on this face may crowd the same fragment differently. A molecule that may lie on top of the layer takes almost no room, so one that evaporates slowly can pile up past a layer. A metal complex's saddle is raised as its reactants are, and any other by the mean of its two sides. There are no hydrogen bonds between unlike species, so NH3 and H2O are hindered too much. In 5678 of our rev-vdW-DF2 calculations of a fragment or a saddle in a layer of another, made after this rule was chosen, the mean rise was 0.52 eV, and 0.80 eV by this rule, whose mean error was 0.50 eV (77% of the rises' mean size). 40% of those layers were of O, CO, Cl or F, and 75% on pure metals. A full layer can jam, since a step's products need their whole size in it, which can give a false lack of growth. Growth can be very sensitive to those sizes: making one residue 7% smaller cut one cycle's a hundredfold, and giving fragments that differ only in H their own sizes, in place of one, moved some onsets by over 200 K, in several functionals alike. The model also assumes that H crowds only H, that bare metal atoms crowd only each other, that a co-reactant's own O, N, halogen, Si, B, Al or Zn species crowd only each other (but for O beside a halide or oxide precursor), and that all the rest crowd each other. In DFT's layers those groups do crowd each other. The assumption stands in for a real layer's defects and for reactions on top of it, so the groups' amounts can add up to more than a real face holds. One further run has a single group. Where a layer was calculated in two cells, and its lone fragment binds more strongly in the wider one than in the narrower, that gain is left out, as is any smaller repulsion."}, "checks_against_measurements": ["This model missed our pass mark against published processes (70% of each outcome right, and temperatures within 50 K, better than guessing their median and 75% in order). So did an earlier version, whose cases guided its changes. It ran at its own doses, on flat faces, and is fitted to no case, but wasn't built blind to any. Growth counted, self-limited or not, at any temperature that the paper tried, unless one foreign solid stayed favoured. The figures are rev-vdW-DF2's. Its new cases are too few for a pass. Of 6 processes that grew the metal, it grew it in 3, but all of those are just old cases with one more dose. In 6 that grew an oxide or a nitride, it grew no metal, but nothing else either. For 7 precursors, its temperatures of decomposition were a mean 219 K from the published ones (42% of the absolute temperature; +162 K with its sign), or 120 K (23%; +40 K) if their carbon can become graphite, against 85 K for guessing their median. Many of the published ones are only upper bounds, and one is disputed. On the old cases, which are no test of the changes, it grew the metal in 19 of the 24 that did (RPBE in 4, and rev-vdW-DF2 in 2 if every adsorbate crowds every other), and wrongly in 3 of the 11 that didn't. It was off by 78 K (16%; +58 K) in 18 lowest reported temperatures of growth, against 47 K for guessing, and by 267 K (50%; +255 K) in 8 of decomposition, or 126 K (24%; +37 K) with graphite, against 86 K. Temperatures outside 50 to 650 °C count as those ends, and without graphite 9 of the 15 precursors didn't decompose below 650 °C. Most of the processes that grew the metal burn the ligands of Ru, Rh or Ir, and none confirms the model's growth from a chloride, or of a silicide or an aluminide.", "The model also missed our pass mark on published processes for Co, Cu, Ni, Pt, W and four nitrides, with no silicide or aluminide among them. They were listed beforehand, but the model was then changed after runs on closely related cycles, and a few weren't calculated. In rev-vdW-DF2 it grew the metal in 13 of 15 that did (7 if every adsorbate crowds every other, and 4 in RPBE), though two of those were only a Cu precursor's own decomposition. The count stayed at 13 until more of nitrogen's steps were added, which made it 14, but that came after these results had been seen, so the gain is no test. It grew the metal in just 2 of 12 more that had been set aside as poorer tests. It grew a conducting nitride in 2 of 10 that did, and only from 450 °C. Of 28 that gave an oxide, another nitride or nothing, it wrongly grew the conductor in 11 (4 with that crowding), and nothing in 14. With O₂ or O₃ as the only co-reactant, all 12 processes of Co, Cu, Ni and W really gave oxides, but it gave the metal in 7. It was off by a mean 122 K (23% of the absolute temperature; +89 K with its sign) in 11 lowest reported temperatures of growth, most of all on the nitrides, against 79 K for guessing their median. In 11 temperatures of decomposition, many only bounds and none on Cu or Ni, it was off by 264 K (51%; +264 K), or 135 K (26%; +84 K) with graphite, against 66 K. Those figures count as 650 °C the 2 that didn't grow below that, and the 7 that didn't decompose (1 with graphite).", "Against the tabulated enthalpies of 26 whole reactions of 12 precursors (halides, carbonyls and RuO₄), for each molecule of precursor, the mean absolute error was 1.57 eV (47% of the mean size) in rev-vdW-DF2, 1.59 (47%) in r²SCAN+rVV10, 1.94 (57%) in optB88-vdW and 1.76 (52%) in RPBE. Every one was too far uphill in every method, so the methods' spread doesn't show this error. VASP repeated three of them in all but RPBE, and was a further 0.05 to 0.36 eV uphill (2% to 13% of the error). In rev-vdW-DF2, 93 differences between them of over 0.3 eV (5.1 on average) were 15% off, and 95% had the right sign. So rev-vdW-DF2 missed our pass mark (0.5 eV and 15%). For 3 that burn two precursors' ligands, the mean absolute error was 5.53 eV (8.9% of the mean size) in rev-vdW-DF2, 4.46 (7.1%) in r²SCAN+rVV10, 5.67 (9.1%) in optB88-vdW and 4.88 (7.8%) in RPBE. So rev-vdW-DF2 missed our pass mark (the same).", "Against 15 barriers of small molecules on Ru, Rh, Ir and NiAl, derived from measurements (three are those of functionals that match molecular beams, one of them RPBE), the mean absolute error was 0.41 eV (46% of the mean size) in rev-vdW-DF2, 0.50 (55%) in r²SCAN+rVV10, 0.35 (39%) in optB88-vdW and 0.16 (18%) in RPBE. On average rev-vdW-DF2 put the 7 from the gas 0.56 eV (77%) too low, the 5 splittings on the surface 0.29 eV (31%) too low and the 3 recombinations 0.28 eV (22%) too high. In rev-vdW-DF2, 29 differences between them of over 0.2 eV (0.87 on average) were 58% off, and 86% had the right sign. So rev-vdW-DF2 missed our pass mark (0.2 eV and 25%, with differences under 50% off and 85% right in sign). RPBE met it. Trends between faces are barely tested. No measured case had a halogen, a precursor or a large ligand, or was on Mo or a silicide.", "Against 9 binding energies of H, O and small molecules on Ru, Rh and Ir, derived from measurements, the mean absolute error was 0.33 eV (29% of the mean size) in rev-vdW-DF2, 0.49 (43%) in r²SCAN+rVV10, 0.33 (29%) in optB88-vdW and 0.29 (25%) in RPBE. In rev-vdW-DF2, all of them were too strong. RPBE's error is mostly that of NH₃ and two alkanes, which it binds too weakly or not at all. In rev-vdW-DF2, 7 differences between them of over 0.2 eV (0.61 on average) were 25% off, and 100% had the right sign. So rev-vdW-DF2 missed our pass mark (0.2 eV and 25%, with differences under 50% off and 85% right in sign). Trends between faces are barely tested. No measured case had a halogen, a precursor or a large ligand, or was on Mo or a compound."], "this_network": {"fragments": 91, "steps": {"with a saddle": 130, "with no saddle on their lowest proposed path": 1, "with an estimated top": 4}, "layers": 18}, "how_steps_are_given": "Each functional's list is the reaction energy and the barrier (electronic, in eV), and log10 of the rate constant per second at 200, 300 and 400 °C. All are for the bare face, and count from reactants that lie apart, so crowding changes them. A rate is the constant times each reactant's coverage, and a landing's is for one site at its dose's pressure. The bonds and the prefactor are rev-vdW-DF2's, and the prefactor goes with the electronic barrier at 300 °C. The lists of fastest steps rank only scissions, chosen transfers and desorption, and not additions or most other reverse steps, which may be faster.", "cycle": {"simulation": "rev-vdW-DF2's at 400 °C", "outcome": "no growth of ZrSi2, with solid SiC favoured", "route": "A closed route for one unit of film, which doesn't run at any useful rate. It's pieced together from the commonest steps in any of that simulation's cycles, with a preference for taking up a co-reactant and for ordinary by-products.", "net": {"reaction": "Zr(N(CH3)2)3Cp(g) + 2 SiH4(g) → ZrSi2(s) + 3 CH3NCH2(g) + 5/2 C2H4(g) + 3 H2(g)", "electronic energy, and free energy at 200, 300 and 400 °C with each gas at 1 bar, in eV": {"rev-vdW-DF2": [3.62, -0.41, -1.19, -1.97], "r²SCAN+rVV10": [4.16, 0.13, -0.64, -1.43], "optB88-vdW": [3.99, -0.04, -0.82, -1.6], "RPBE": [2.71, -1.32, -2.09, -2.88]}, "agreement": "The functionals agree on the sign at 300 °C, where they differ by up to 1.45 eV, or 122% of its mean size."}, "doses": [{"dose": "Zr(N(CH3)2)3Cp", "sum": "Zr(N(CH3)2)3Cp(g) → Zr(cyclo[CCHCHCHCH])* + 3 CH3NCH2(g) + 2 H2(g)", "steps": [{"step": "Zr(N(CH3)2)3Cp(g) → Zr(N(CH3)2)3(Cp)*", "rev-vdW-DF2": [-1.37, 0.0, 3.7, 3.6, 3.6], "r²SCAN+rVV10": [-1.52, 0.0, 3.7, 3.6, 3.6], "optB88-vdW": [-1.5, 0.0, 3.7, 3.6, 3.6], "RPBE": [0.45, 0.45, -9.8, -8.7, -7.9]}, {"step": "Zr(N(CH3)2)3(Cp)* → Zr(N(CH3)2)2(Cp)* + N(CH3)2*", "rev-vdW-DF2": [-2.08, 0.38, 8.2, 8.9, 9.4], "r²SCAN+rVV10": [-2.11, 0.39, 8.0, 8.8, 9.3], "optB88-vdW": [-1.91, 0.39, 8.0, 8.8, 9.3], "RPBE": [-0.93, 0.51, 6.8, 7.8, 8.4], "bonds_at_the_saddle": "Zr–N 3.18 Å", "log10_prefactor": 12.2}, {"step": "Zr(N(CH3)2)2(Cp)* → Zr(N(CH3)2)(Cp)* + N(CH3)2*", "rev-vdW-DF2": [-0.84, 0.3, 9.8, 10.4, 10.8], "r²SCAN+rVV10": [-0.92, 0.22, 10.7, 11.2, 11.5], "optB88-vdW": [-0.74, 0.32, 9.6, 10.2, 10.7], "RPBE": [-0.95, 0.0, 13.0, 13.1, 13.1], "bonds_at_the_saddle": "Zr–N 2.90 Å", "log10_prefactor": 13.1}, {"step": "Zr(N(CH3)2)(Cp)* → Zr(Cp)* + N(CH3)2*", "rev-vdW-DF2": [-0.73, 0.3, 9.8, 10.4, 10.8], "r²SCAN+rVV10": [-0.79, 0.28, 9.9, 10.5, 10.9], "optB88-vdW": [-0.68, 0.27, 10.1, 10.6, 11.0], "RPBE": [-0.91, 0.0, 13.0, 13.1, 13.1], "bonds_at_the_saddle": "Zr–N 2.88 Å", "log10_prefactor": 13.0}, {"step": "Zr(Cp)* → Zr(cyclo[CCHCHCHCH])* + H*", "rev-vdW-DF2": [0.34, 1.77, -5.3, -2.3, -0.1], "r²SCAN+rVV10": [0.32, 1.88, -6.6, -3.3, -1.0], "optB88-vdW": [0.43, 1.83, -6.0, -2.9, -0.6], "RPBE": [0.74, 2.05, -8.4, -4.8, -2.3], "bonds_at_the_saddle": "C–H 2.03 Å", "log10_prefactor": 13.2}, {"step": "N(CH3)2* → CH3NCH2* + H*", "times": "3", "rev-vdW-DF2": [0.3, 1.29, 1.1, 3.2, 4.7], "r²SCAN+rVV10": [0.22, 1.4, 0.0, 2.3, 3.9], "optB88-vdW": [0.32, 1.35, 0.4, 2.6, 4.2], "RPBE": [0.37, 1.42, -0.3, 2.0, 3.7], "bonds_at_the_saddle": "C–H 1.78 Å", "log10_prefactor": 14.5}, {"step": "CH3NCH2* → CH3NCH2(g)", "times": "3", "rev-vdW-DF2": [1.79, 1.79, 0.0, 3.1, 5.3], "r²SCAN+rVV10": [1.98, 1.98, -2.1, 1.5, 3.9], "optB88-vdW": [1.78, 1.78, 0.1, 3.3, 5.4], "RPBE": [0.82, 0.82, 10.3, 11.7, 12.6], "log10_prefactor": 18.9}, {"step": "2 H* → H2*", "times": "2", "rev-vdW-DF2": [0.97, 1.3, 0.1, 2.5, 4.1], "r²SCAN+rVV10": [1.15, 1.46, -1.6, 1.0, 2.9], "optB88-vdW": [0.96, 1.33, -0.2, 2.1, 3.8], "RPBE": [0.93, 1.29, 0.2, 2.5, 4.1], "bonds_at_the_saddle": "H–H 1.20 Å", "log10_prefactor": 13.8}, {"step": "H2* → H2(g)", "times": "2", "rev-vdW-DF2": [0.14, 0.14, 13.0, 13.1, 13.1], "r²SCAN+rVV10": [0.17, 0.17, 13.0, 13.1, 13.1], "optB88-vdW": [0.11, 0.11, 13.0, 13.1, 13.1], "RPBE": [-0.06, 0.0, 13.0, 13.1, 13.1], "log10_prefactor": 14.3}]}, {"dose": "SiH4", "sum": "Zr(cyclo[CCHCHCHCH])* + 2 SiH4(g) → ZrSi2(s) + 5/2 C2H4(g) + H2(g)", "steps": [{"step": "Zr(cyclo[CCHCHCHCH])* → Zr* + cyclo[CCHCHCHCH]*", "rev-vdW-DF2": [0.97, 2.36, -11.2, -6.8, -3.8], "r²SCAN+rVV10": [1.06, 2.5, -12.7, -8.1, -4.8], "optB88-vdW": [0.95, 2.29, -10.5, -6.3, -3.3], "RPBE": [1.01, 2.18, -9.3, -5.3, -2.5], "bonds_at_the_saddle": "Zr–C 2.67 Å", "log10_prefactor": 13.9}, {"step": "cyclo[CCHCHCHCH]* → cyclo[CCCHCHCH]* + H*", "rev-vdW-DF2": [-0.29, 0.83, 6.5, 7.7, 8.6], "r²SCAN+rVV10": [-0.38, 0.84, 6.4, 7.7, 8.5], "optB88-vdW": [-0.27, 0.92, 5.5, 6.9, 7.9], "RPBE": [-0.27, 0.87, 6.1, 7.4, 8.3], "bonds_at_the_saddle": "C–H 1.52 Å", "log10_prefactor": 15.0}, {"step": "cyclo[CCCHCHCH]* → CCHCHCHC*", "rev-vdW-DF2": [0.86, 1.14, 1.3, 3.4, 4.8], "r²SCAN+rVV10": [0.83, 1.23, 0.3, 2.5, 4.1], "optB88-vdW": [0.78, 1.07, 2.0, 3.9, 5.3], "RPBE": [0.76, 1.13, 1.4, 3.4, 4.9], "bonds_at_the_saddle": "C–C 2.31 Å", "log10_prefactor": 13.4}, {"step": "CCHCHCHC* → CHCHCHC* + C*", "rev-vdW-DF2": [-0.61, 0.88, 3.6, 5.2, 6.3], "r²SCAN+rVV10": [-0.61, 0.93, 3.0, 4.6, 5.8], "optB88-vdW": [-0.53, 0.89, 3.5, 5.1, 6.2], "RPBE": [-0.19, 0.98, 2.5, 4.2, 5.5], "bonds_at_the_saddle": "C–C 2.18 Å", "log10_prefactor": 12.9}, {"step": "CHCHCHC* → CHCHC* + CH*", "rev-vdW-DF2": [-0.64, 1.27, 0.2, 2.5, 4.1], "r²SCAN+rVV10": [-0.81, 1.3, -0.1, 2.3, 3.9], "optB88-vdW": [-0.67, 1.23, 0.6, 2.8, 4.4], "RPBE": [-0.7, 1.26, 0.4, 2.6, 4.2], "bonds_at_the_saddle": "C–C 2.25 Å", "log10_prefactor": 13.6}, {"step": "CHCHC* → CHCC* + H*", "rev-vdW-DF2": [0.22, 1.46, -0.6, 1.8, 3.6], "r²SCAN+rVV10": [0.15, 1.52, -1.3, 1.2, 3.1], "optB88-vdW": [0.23, 1.52, -1.3, 1.3, 3.1], "RPBE": [0.3, 1.57, -1.9, 0.8, 2.7], "bonds_at_the_saddle": "C–H 1.38 Å", "log10_prefactor": 14.6}, {"step": "CHCC* → CCC* + H*", "rev-vdW-DF2": [0.41, 1.41, -0.7, 1.7, 3.4], "r²SCAN+rVV10": [0.39, 1.49, -1.5, 1.1, 2.9], "optB88-vdW": [0.4, 1.45, -1.1, 1.4, 3.2], "RPBE": [0.48, 1.47, -1.3, 1.2, 3.0], "bonds_at_the_saddle": "C–H 1.51 Å", "log10_prefactor": 14.1}, {"step": "CCC* → C2* + C*", "rev-vdW-DF2": [-0.04, 1.38, -1.0, 1.5, 3.3], "r²SCAN+rVV10": [-0.2, 1.51, -2.3, 0.4, 2.3], "optB88-vdW": [-0.09, 1.35, -0.6, 1.8, 3.5], "RPBE": [0.04, 1.48, -2.0, 0.7, 2.6], "bonds_at_the_saddle": "C–C 1.91 Å", "log10_prefactor": 13.7}, {"step": "SiH4(g) → SiH4*", "times": "2", "rev-vdW-DF2": [-0.35, 0.0, 5.2, 5.1, 5.1], "r²SCAN+rVV10": [-0.35, 0.0, 5.2, 5.1, 5.1], "optB88-vdW": [-0.36, 0.0, 5.2, 5.1, 5.1], "RPBE": [0.14, 0.14, 1.3, 1.8, 2.1]}, {"step": "SiH4* → SiH3* + H*", "times": "2", "note": "Its top is the highest of several saddles.", "rev-vdW-DF2": [-1.35, 0.17, 10.3, 10.5, 10.7], "r²SCAN+rVV10": [-1.55, 0.19, 10.1, 10.4, 10.6], "optB88-vdW": [-1.26, 0.22, 9.7, 10.1, 10.3], "RPBE": [-1.23, 0.27, 9.3, 9.7, 10.0], "bonds_at_the_saddle": "Si–H 1.54 Å", "log10_prefactor": 12.0}, {"step": "SiH3* → SiH2* + H*", "times": "2", "rev-vdW-DF2": [-0.27, 0.48, 8.3, 9.1, 9.6], "r²SCAN+rVV10": [-0.37, 0.5, 8.2, 9.0, 9.5], "optB88-vdW": [-0.17, 0.59, 7.2, 8.2, 8.8], "RPBE": [-0.21, 0.56, 7.5, 8.4, 9.1], "bonds_at_the_saddle": "Si–H 2.18 Å", "log10_prefactor": 13.3}, {"step": "SiH2* → SiH* + H*", "times": "2", "rev-vdW-DF2": [-0.47, 0.27, 10.9, 11.3, 11.6], "r²SCAN+rVV10": [-0.57, 0.28, 10.8, 11.3, 11.6], "optB88-vdW": [-0.46, 0.3, 10.6, 11.1, 11.4], "RPBE": [-0.48, 0.26, 11.0, 11.4, 11.7], "bonds_at_the_saddle": "Si–H 2.05 Å", "log10_prefactor": 13.7}, {"step": "SiH* → Si* + H*", "times": "2", "rev-vdW-DF2": [-0.23, 0.49, 8.5, 9.3, 9.8], "r²SCAN+rVV10": [-0.21, 0.64, 6.9, 7.9, 8.7], "optB88-vdW": [-0.22, 0.51, 8.2, 9.1, 9.7], "RPBE": [-0.18, 0.52, 8.1, 8.9, 9.6], "bonds_at_the_saddle": "Si–H 2.09 Å", "log10_prefactor": 13.6}, {"step": "C2* + H* → CHC*", "rev-vdW-DF2": [0.05, 1.29, -0.3, 2.0, 3.6], "r²SCAN+rVV10": [0.19, 1.46, -2.1, 0.6, 2.4], "optB88-vdW": [0.07, 1.34, -0.8, 1.6, 3.3], "RPBE": [-0.05, 1.27, -0.1, 2.2, 3.8], "bonds_at_the_saddle": "C–H 1.63 Å", "log10_prefactor": 13.4}, {"step": "CHC* → CH* + C*", "rev-vdW-DF2": [-0.7, 1.15, 1.4, 3.5, 4.9], "r²SCAN+rVV10": [-0.84, 1.3, -0.1, 2.2, 3.8], "optB88-vdW": [-0.69, 1.14, 1.5, 3.5, 5.0], "RPBE": [-0.7, 1.21, 0.8, 2.9, 4.5], "bonds_at_the_saddle": "C–C 2.25 Å", "log10_prefactor": 13.6}, {"step": "C* + H* → CH*", "times": "3", "rev-vdW-DF2": [-0.1, 1.52, -2.8, 0.0, 2.0], "r²SCAN+rVV10": [-0.07, 1.66, -4.2, -1.2, 1.0], "optB88-vdW": [-0.06, 1.54, -3.0, -0.1, 1.8], "RPBE": [-0.19, 1.47, -2.2, 0.5, 2.4], "bonds_at_the_saddle": "C–H 1.68 Å", "log10_prefactor": 13.4}, {"step": "CH* + H* → CH2*", "times": "5", "rev-vdW-DF2": [0.38, 1.14, 1.2, 3.3, 4.8], "r²SCAN+rVV10": [0.44, 1.33, -0.8, 1.6, 3.4], "optB88-vdW": [0.32, 1.15, 1.1, 3.2, 4.7], "RPBE": [0.29, 1.17, 0.9, 3.0, 4.5], "bonds_at_the_saddle": "C–H 1.63 Å", "log10_prefactor": 13.3}, {"step": "2 CH2* → C2H4*", "times": "5/2", "rev-vdW-DF2": [0.09, 0.79, 3.7, 5.2, 6.3], "r²SCAN+rVV10": [0.14, 0.91, 2.4, 4.1, 5.3], "optB88-vdW": [0.16, 0.86, 2.9, 4.5, 5.7], "RPBE": [0.08, 0.9, 2.5, 4.2, 5.4], "bonds_at_the_saddle": "C–C 2.06 Å", "log10_prefactor": 12.1}, {"step": "C2H4* → C2H4(g)", "times": "5/2", "rev-vdW-DF2": [1.25, 1.25, 4.0, 6.3, 7.8], "r²SCAN+rVV10": [1.45, 1.45, 1.9, 4.5, 6.3], "optB88-vdW": [1.18, 1.18, 4.9, 7.0, 8.4], "RPBE": [0.53, 0.53, 11.8, 12.7, 13.1], "log10_prefactor": 17.3}, {"step": "2 H* → H2*", "values": "as above"}, {"step": "H2* → H2(g)", "values": "as above"}, {"step": "Zr* → Zr(s)", "reaction_energy_eV": {"rev-vdW-DF2": 0.42, "r²SCAN+rVV10": 0.54, "optB88-vdW": 0.37, "RPBE": 0.44}}, {"step": "1/2 Zr(s) + Si* → 1/2 ZrSi2(s)", "times": "2", "reaction_energy_eV": {"rev-vdW-DF2": -0.78, "r²SCAN+rVV10": -0.8, "optB88-vdW": -0.73, "RPBE": -0.72}}]}]}, "competing_reactions": {"fastest_steps_of_each_reactant_and_ligand": {"Zr(N(CH3)2)3(Cp)*": [{"step": "Zr(N(CH3)2)3(Cp)* → Zr(N(CH3)2)3Cp(g)", "rev-vdW-DF2": [1.37, 1.37, 7.1, 9.4, 11.0], "r²SCAN+rVV10": [1.52, 1.52, 5.5, 8.1, 9.9], "optB88-vdW": [1.5, 1.5, 5.7, 8.3, 10.1], "RPBE": [-0.45, 0.0, 13.0, 13.1, 13.1], "log10_prefactor": 21.4}, {"step": "Zr(N(CH3)2)3(Cp)* → Zr(N(CH3)2)2(Cp)* + N(CH3)2*", "values": "as above"}, {"step": "Zr(N(CH3)2)3(Cp)* → Zr(cyclo[CCHCHCHCH])(N(CH3)2)3* + H*", "rev-vdW-DF2": [-1.14, 0.52, 6.6, 7.4, 7.9], "r²SCAN+rVV10": [-1.29, 0.52, 6.6, 7.3, 7.9], "optB88-vdW": [-1.01, 0.64, 5.3, 6.3, 7.0], "RPBE": [-0.36, 1.09, 0.6, 2.4, 3.6], "bonds_at_the_saddle": "C–H 1.48 Å", "log10_prefactor": 11.9}], "SiH4*": [{"step": "SiH4* → SiH4(g)", "rev-vdW-DF2": [0.35, 0.35, 11.6, 12.1, 12.4], "r²SCAN+rVV10": [0.35, 0.35, 11.6, 12.1, 12.4], "optB88-vdW": [0.36, 0.36, 11.5, 12.0, 12.3], "RPBE": [-0.14, 0.0, 13.0, 13.1, 13.1], "log10_prefactor": 15.2}, {"step": "SiH4* → SiH3* + H*", "values": "as above"}], "N(CH3)2*": [{"step": "N(CH3)2* → CH3NCH2* + H*", "values": "as above"}], "(Cp)*": [{"step": "(Cp)* → cyclo[CCHCHCHCH]* + H*", "rev-vdW-DF2": [-0.56, 1.07, 3.6, 5.3, 6.5], "r²SCAN+rVV10": [-0.57, 1.17, 2.5, 4.4, 5.7], "optB88-vdW": [-0.52, 1.09, 3.3, 5.1, 6.3], "RPBE": [-0.41, 0.96, 4.7, 6.2, 7.3], "bonds_at_the_saddle": "C–H 1.67 Å", "log10_prefactor": 14.7}]}, "the_precursor_alone": {"about": "One dose and purge of the precursor on the clean face at 400 °C, in rev-vdW-DF2's simulation.", "gases_given_off_less_taken_up_per_nm2": {"H2(g)": 3.0, "Zr(N(CH3)2)3Cp(g)": -0.36, "CH3NCH2(g)": 0.15, "HCN(g)": 0.0089}, "left_on_each_nm2": {"Si*": 5.0, "C*": 1.4, "N*": 0.92, "Zr(cyclo[CCHCHCHCH])*": 0.32, "CCC*": 0.16}, "one_of_its_routes": "Zr(N(CH3)2)3Cp(g) → Zr(cyclo[CCHCHCHCH])* + 3 CH3NCH2(g) + 2 H2(g)", "steps": [{"step": "Zr(N(CH3)2)3Cp(g) → Zr(N(CH3)2)3(Cp)*", "values": "as above"}, {"step": "Zr(N(CH3)2)3(Cp)* → Zr(N(CH3)2)2(Cp)* + N(CH3)2*", "values": "as above"}, {"step": "Zr(N(CH3)2)2(Cp)* → Zr(N(CH3)2)(Cp)* + N(CH3)2*", "values": "as above"}, {"step": "Zr(N(CH3)2)(Cp)* → Zr(Cp)* + N(CH3)2*", "values": "as above"}, {"step": "Zr(Cp)* → Zr(cyclo[CCHCHCHCH])* + H*", "values": "as above"}, {"step": "N(CH3)2* → CH3NCH2* + H*", "times": "3", "values": "as above"}, {"step": "CH3NCH2* → CH3NCH2(g)", "times": "3", "values": "as above"}, {"step": "2 H* → H2*", "times": "2", "values": "as above"}, {"step": "H2* → H2(g)", "times": "2", "values": "as above"}]}, "by_thermodynamics": {"about": "Each reactant's most favourable overall reaction by itself or with the film, whatever its rate, among the calculated solids and this network's gases, by rev-vdW-DF2's free energy at 300 °C.", "Zr(N(CH3)2)3Cp": {"reaction": "9 ZrSi2(s) + Zr(N(CH3)2)3Cp(g) → 7 ZrSi(s) + 11 SiC(s) + 3 ZrN(s) + 23/2 H2(g)", "electronic energy, and free energy at 200, 300 and 400 °C with each gas at 1 bar, in eV": {"rev-vdW-DF2": [-8.22, -15.51, -16.51, -17.52], "r²SCAN+rVV10": [-9.4, -16.69, -17.68, -18.7], "optB88-vdW": [-9.44, -16.73, -17.73, -18.74], "RPBE": [-3.82, -11.11, -12.1, -13.12]}, "agreement": "The functionals agree on the sign at 300 °C, where they differ by up to 5.63 eV, or 35% of its mean size."}, "SiH4": {"reaction": "SiH4(g) → Si(s) + 2 H2(g)", "electronic energy, and free energy at 200, 300 and 400 °C with each gas at 1 bar, in eV": {"rev-vdW-DF2": [-0.24, -0.74, -0.84, -0.94], "r²SCAN+rVV10": [-0.18, -0.69, -0.78, -0.88], "optB88-vdW": [-0.2, -0.7, -0.8, -0.9], "RPBE": [0.0, -0.51, -0.6, -0.7]}, "agreement": "The functionals agree on the sign at 300 °C, where they differ by up to 0.24 eV, or 32% of its mean size."}}, "decomposition_in_the_gas": {"method": "Single points in Gaussian bases in our DFT code, on PBE0-D3(BJ) structures, for the single steps that a search with the learned potential OrbMol-v2 found likeliest. Saddles have transition-state theory's rates, and bonds that break without one a ceiling, from rejoining at every collision. The rates are for 10 Pa of the vapour in 100 Pa of N2, and are forward ones alone, so less is lost where the products rejoin. Surfaces, chains and routes of several steps aren't counted, and can be far faster. Against 5 measured rates of silanes' and aluminium alkyls' eliminations at high pressure, the rates were off by a mean factor of 18.1 in ωB97M-V, 19.8 in PBE0-D3(BJ) and 86.0 in r²SCAN-D4. As free-energy barriers, in ωB97M-V, 8 differences between them of over 0.2 eV (0.68 on average) were 29% off, and 100% had the right sign. So ωB97M-V missed our pass mark (tenfold, with differences under 50% off and 85% right in sign). No transition metal's rate was checked, nor the slowing at low pressure. These rates aren't in the simulation.", "Zr(N(CH3)2)3Cp": {"fastest_at_400_°C": "Zr(N(CH3)2)3Cp → Zr(CH3NCH2)(N(CH3)2)Cp + HN(CH3)2", "log10 of the calculated channels' forward rate per second at 200, 300 and 400 °C": {"ωB97M-V": [-3.5, 0.3, 2.1], "PBE0-D3(BJ)": [-3.2, 0.6, 3.2], "r²SCAN-D4": [-3.8, 0.2, 3.0], "ωB97M(2)": [-3.7, 0.2, 2.3]}}, "SiH4": {"fastest_at_400_°C": "SiH4 → SiH2 + H2", "doubts": ["This molecule is one of the check's. At 837 °C and high pressure, ωB97M-V's rate for single molecules is 7.4 times too slow."], "log10 of the calculated channels' forward rate per second at 200, 300 and 400 °C": {"ωB97M-V": [-13.9, -9.4, -6.3], "PBE0-D3(BJ)": [-14.8, -10.2, -6.9], "r²SCAN-D4": [-15.2, -10.5, -7.2], "ωB97M(2)": [-14.9, -10.2, -7.0], "CCSD(T)": [-14.4, -9.8, -6.7]}}}}, "simulated_growth": {"about": "Simulated every 25 °C. Growth is the metal's atoms a nm² in the last cycle, and counts from 0.15. It's unlimited, as in chemical vapour deposition, if it's over 30 or if a dose of the precursor by itself still deposits over a quarter as much after 200 to 1,900 s of it, on the shared steps, which lack any traps or routes that this cycle's add. That deposit may then still be changing, by tenfold or more. What one reactant deposits otherwise is named at about that share, and etching is a net loss of the metal. Such rates assume an endless supply of gas. Self-limited growth needn't be saturated, since the cycle may clear the residues that stop a reactant by itself. A window is where growth is self-limited, the metal's share of the deposit is within 9 at.% of the film's, the precursor doesn't go on depositing with its residues, and no foreign solid is named. One is named only if it's favoured at the end of every dose (in unlimited growth, of the precursor's), among the elements and the incomplete set of compounds, nearly all binary, that were calculated. The face also has to hold over one atom a nm² of each of its foreign elements, even if only in whole ligands, so a solid may be favoured within a window too. Of several, the one that gains most for each of its atoms is named, though another may be more stable. All four functionals put every checked deposition from a halide, a carbonyl or RuO4 too far uphill, by about half of its enthalpy's mean size, so a lack of growth, or etching, may be false even where they agree.", "doubt": "The precursor's carbon has no sink in the model's main runs, so any that stays shuts the face, and limits the growth by assumption. A lack of deposition by the precursor alone, or a window's upper end, is therefore no sign that it's stable. In the other limit, if its carbon can also become graphite with no barrier, which may be too easy, the precursor alone still stops up to 650 °C in rev-vdW-DF2. Other residues, or fragments that don't reach bare C, can still shut the face, so that is no sign of stability either.", "rev-vdW-DF2": {"outcomes": {"50 °C": "no growth of ZrSi2, with solid ZrN favoured", "75 to 150 °C": "no growth of ZrSi2, with solid Si3N4 favoured", "175 °C": "no growth of ZrSi2, with solid SiC favoured", "200 to 225 °C": "no growth of ZrSi2, with solid Si3N4 favoured", "250 to 650 °C": "no growth of ZrSi2, with solid SiC favoured"}, "°C": [100, 150, 200, 250, 300, 350, 400], "Zr in a cycle": [0, 0, 0, 0, 0, 0, 0], "Si in a cycle": [0, 0, 0, 0, 0, 0, 0.0072], "Zr from the precursor alone, with no sink for its carbon": [0, 0, 0, 0, 0, 0, 0], "Zr from the precursor alone, if its residues can form solids, and its carbon graphite, with no barrier": [0, 0, 0, 0, 0, 0, 0], "still_changing_in_the_last_cycle": "425 to 650 °C", "C left in broken ligands by its first dose": [4.0, 7.3, 6.1, 3.3, 3.4, 3.2, 3.5], "at_400_°C_where_the_cycles_give_no_growth": {"left_on_each_nm2": {"Si*": 16, "CCC*": 1.8, "N*": 1.8, "Zr(cyclo[CCHCHCHCH])*": 1.0}, "most_limiting_step": "None was confirmed. Making Zr(cyclo[CCHCHCHCH])* → Zr* + cyclo[CCHCHCHCH]* ten times faster both ways raises the growth a few cycles later from 0.0036 to 0.028, the most of 1 tried that pile up no residue, but that gain fades. Over the last 20 of 200 more cycles the mean growth is 0.0012 with that haste, and 0.0024 without. No other step was followed so long."}}, "r²SCAN+rVV10": {"outcomes": {"50 to 150 °C": "no growth of ZrSi2, with solid Si3N4 favoured", "175 to 650 °C": "no growth of ZrSi2, with solid SiC favoured"}, "°C": [100, 150, 200, 250, 300, 350, 400], "Zr in a cycle": [0, 0, 0, 0, 0, 0, 0], "Si in a cycle": [0, 0.017, 0, 0, 0, 0, 0], "Zr from the precursor alone, with no sink for its carbon": [0, 0, 0, 0, 0, 0, 0], "Zr from the precursor alone, if its residues can form solids, and its carbon graphite, with no barrier": [0, 0, 0, 0, 0, 0, 0], "still_changing_in_the_last_cycle": "475 to 650 °C", "C left in broken ligands by its first dose": [3.7, 8.0, 8.7, 7.5, 5.0, 2.7, 3.3], "at_400_°C_where_the_cycles_give_no_growth": {"left_on_each_nm2": {"Si*": 16, "Zr(cyclo[CCHCHCHCH])*": 1.2, "N*": 1.2, "CCC*": 0.72}, "most_limiting_step": "The face is still slowly filling with C, of which the doses remove less than they bring."}}, "optB88-vdW": {"outcomes": {"50 to 100 °C": "no growth of ZrSi2, with solid ZrN favoured", "125 to 650 °C": "no growth of ZrSi2, with solid SiC favoured"}, "°C": [100, 150, 200, 250, 300, 350, 400], "Zr in a cycle": [0, 0, 0, 0, 0, 0, 0.0077], "Si in a cycle": [0.0065, 0, 0, 0, 0, 0, 0.015], "Zr from the precursor alone, with no sink for its carbon": [0, 0, 0, 0, 0, 0, 0], "Zr from the precursor alone, if its residues can form solids, and its carbon graphite, with no barrier": [0, 0, 0, 0, 0, 0, 0.0054], "still_changing_in_the_last_cycle": "425 to 450 and 550 to 650 °C", "C left in broken ligands by its first dose": [4.9, 8.3, 7.7, 4.9, 2.7, 3.5, 4.1], "at_400_°C_where_the_cycles_give_no_growth": {"left_on_each_nm2": {"Si*": 16, "CCC*": 2.3, "N*": 1.2, "Zr(cyclo[CCHCHCHCH])*": 0.74}, "most_limiting_step": "The face is still slowly filling with C, of which the doses remove less than they bring."}}, "RPBE": {"outcomes": {"50 to 650 °C": "no growth of ZrSi2"}, "°C": [100, 150, 200, 250, 300, 350, 400], "Zr in a cycle": [0, 0, 0, 0, 0, 0, 0], "Si in a cycle": [0, 0, 0, 0, 0.0059, 0.015, 0.025], "Zr from the precursor alone, with no sink for its carbon": [0, 0, 0, 0, 0, 0, 0], "Zr from the precursor alone, if its residues can form solids, and its carbon graphite, with no barrier": [0, 0, 0, 0, 0, 0, 0], "still_changing_in_the_last_cycle": "400 to 425 °C", "C left in broken ligands by its first dose": [0, 0, 0, 0, 0, 0, 0], "at_400_°C_where_the_cycles_give_no_growth": {"left_on_each_nm2": {"Si*": 6.6}}}, "rev-vdW-DF2, if every adsorbate crowds every other": {"50 to 100 °C": "no growth of ZrSi2, with solid ZrN favoured", "125 °C": "no growth of ZrSi2, with solid Si3N4 favoured", "150 to 225 °C": "no growth of ZrSi2, with solid SiC favoured", "250 °C": "no growth of ZrSi2, with solid C favoured", "275 to 375 °C": "no growth of ZrSi2, with solid SiC favoured", "400 °C": "no growth of ZrSi2, with solid C favoured", "425 to 650 °C": "no growth of ZrSi2"}}, "one_simulated_cycle": {"about": "Cycle 100 of rev-vdW-DF2's simulation at 400 °C, on each nm². Only the largest amounts are given.", "doses": [{"dose": "Zr(N(CH3)2)3Cp", "gases_given_off_less_taken_up": {"H2(g)": 0.0069}, "left_after_its_purge": {"Si*": 16, "CCC*": 1.8, "N*": 1.8, "Zr(cyclo[CCHCHCHCH])*": 1.0, "C*": 0.12}, "change_in_solids": {}}, {"dose": "SiH4", "gases_given_off_less_taken_up": {"H2(g)": 0.018, "SiH4(g)": -0.0072}, "left_after_its_purge": {"Si*": 16, "CCC*": 1.8, "N*": 1.8, "Zr(cyclo[CCHCHCHCH])*": 1.0, "C*": 0.12}, "change_in_solids": {}}], "atoms_still_piling_up_in_each_cycle": {"C": 0.0072}}, "simulated_window_up_to_400_°C": {"rev-vdW-DF2": "none", "r²SCAN+rVV10": "none", "optB88-vdW": "none", "RPBE": "none", "agreement": "No functional has one.", "rev-vdW-DF2, if every adsorbate crowds every other": "none"}}